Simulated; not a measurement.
{"material": "Y on AlGaN₂(0001)", "family": "contacts to nitride semiconductors", "design": {"semiconductor": "AlGaN2", "face": "(0001)", "contact": "Y"}, "name": "Y on AlGaN₂(0001)", "semiconductor": "AlGaN2", "semiconductor_face": "(0001)", "contact": "Y", "contact_structure": "hcp", "contact_space_group": "P6_3/mmc", "spin": "none, so any magnetic order is left out", "terminating_element": null, "segregated_element": null, "method": "Periodic cells of alternating semiconductor and contact, each with two interfaces and its own orientation of the contact, which takes the strain. The learned potential PET-MAD chose each cell's endings and arrangement. Our DFT code then relaxed all but the semiconductor's middle in r²SCAN (PAW, 480 eV). A barrier joins r²SCAN's Fermi level to the bulk's HSE06 band edges through the electrostatic potential in that middle, with spin–orbit coupling in the valence edge. It is the named face's, and the interface energy is the mean of that face's and the opposite one's. The interface energy is against the bulk semiconductor and the strained contact, whose strain energy is the learned potential's, at the chemical potentials given, which are in the middle of any range that is left free, and against the pure element for any added atoms. That with no reservoir has each cell at the potentials that favour it least, of those that the two crystals allow with the difference between the two mixed elements held as given. A relaxation has settled once its forces are under 0.12 eV/Å and the next step promises under 0.03 eV, or once they are under 0.35 eV/Å and two steps have gained under 0.03 eV.", "check_against_measurements": {"summary": "This method failed its comparison with measurements on such contacts. Against published electron barriers of 13 contacts on GaN and AlN, it was 1.16 eV off (root mean square), though studies of n-type and p-type layers differ by more than that among themselves. Within one study, the difference between two contacts was 1.00 eV off, which is worse than the 0.42 eV of predicting none. AlGaN₂, BN, most compounds and interface energies are unchecked. That comparison came before the search was made to favour stoichiometric faces, and a rerun of most of its cases was still worse than predicting none. The calculated gaps of GaN and AlN are 3.15 and 5.61 eV, against a measured 3.43 (Liu et al., MRS Proceedings) and 6.02 (Physical Review B 82, 075208, 2010). So these values are this method's, and aren't known to be a real contact's.", "properties": {}}, "notes": ["across this face the ordered alloy is a stack of pure planes, and each face is tried with only three of its four endings, so which parent compound's layer the contact meets, and a surplus of up to a plane, needn't be a preference", "on this polar face the barrier is rough, as the potential's slope in the semiconductor's middle is followed in a straight line to the face", "every interface is clean and at 0 K; the search lets the outer 3 to 4 Å of each crystal mix, which for a reactive metal can take up most or all of the contact, as that may be only 11 Å thick", "the search is short and can miss the lowest arrangement, and the barriers have no image lowering or band bending", "the k-mesh is shifted to leave out the zone's centre, so states at a band's very edge aren't sampled; a negative barrier means that the Fermi level lies in the band, and its size is rough", "VASP supplied the band edges' small steps from the k-mesh to the true extrema, and the spin–orbit shift", "the two mixed elements' chemical potentials differ as the energies of formation of AlN and GaN do, or as nearly as the contact allows", "in choosing the cells, any more or less N than a stoichiometric face has was priced at whichever end of the semiconductor's range of chemical potentials favours it least", "AlGaN₂ is an ordered crystal, which stands for the alloy with equal parts", "the search could add or remove outer atoms, so the element that meets the contact needn't be the one that usually ends this face"], "caution": "Some of these results are doubtful; see the notes after them.", "electron_barrier_eV": 1.02, "hole_barrier_eV": 3.16, "hse06_band_gap_eV": 4.18, "interface_energy_J_per_m2": -2.7, "interface_energy_with_no_reservoir_J_per_m2": -1.79, "values_are": "means over the cells", "cells_without_a_result": 0, "barrier_standard_error_eV": 0.27, "barrier_standard_error_is": "from the 0.27 eV by which such a contact's cells usually scatter", "chemical_potentials_against_the_elements_eV": {"Al": -2.6, "Ga": -0.65, "N": -0.65, "Y": 0.0}, "cells": [{"contact_face": "(0001)", "contact_strains_percent": [-1.4, -1.4], "area_angstrom2": 34.3, "formula": "Al16Ga20N42Y17", "electron_barrier_eV": 1.02, "hole_barrier_eV": 3.16, "interface_energy_J_per_m2": -2.7, "rough_electron_barrier_at_the_opposite_face_eV": 1.12, "k_mesh": [6, 6, 1], "largest_force_eV_per_angstrom": 0.088, "relaxation_settled": true, "thickest_mixed_layer_angstrom": 2.2, "contact_atoms": 17, "contact_atoms_over_3.6_angstrom_from_the_semiconductors": 6, "structure_from_the_learned_potential": {"lattice_angstrom": [[6.291, 0.0, 0.0], [-3.145, 5.448, 0.0], [1.495, 1.827, 40.507]], "species": ["Y", "Y", "Y", "N", "N", "Y", "Y", "N", "N", "N", "N", "Ga", "Ga", "Ga", "Ga", "N", "N", "N", "N", "Al", "Al", "Al", "Al", "N", "N", "N", "N", "Ga", "Ga", "Ga", "Ga", "N", "N", "N", "N", "Al", "Al", "Al", "Al", "N", "N", "N", "N", "Ga", "Ga", "Ga", "Ga", "N", "N", "N", "N", "Al", "Al", "Al", "Al", "N", "N", "N", "N", "Ga", "Ga", "Ga", "Ga", "Al", "N", "N", "N", "N", "Al", "Al", "Al", "N", "N", "Ga", "Ga", "N", "Ga", "Ga", "N", "N", "N", "Y", "Y", "Y", "N", "N", "Y", "Y", "Y", "Y", "Y", "Y", "Y", "Y", "Y"], "cartesian_positions_angstrom": [[5.342, 0.298, -15.271], [2.2, 1.91, -15.264], [-0.59, 3.806, -14.695], [3.246, 0.44, -13.887], [0.089, 1.731, -13.82], [4.706, 1.077, -12.187], [1.562, 0.998, -12.185], [-0.007, 0.05, -10.695], [3.148, 0.05, -10.62], [1.581, 2.66, -10.555], [4.706, 2.683, -10.542], [1.57, 4.483, -9.936], [-1.572, 4.495, -9.913], [-0.001, 1.862, -9.768], [3.141, 1.852, -9.744], [1.577, 4.535, -7.964], [-1.576, 4.54, -7.954], [-0.001, 1.817, -7.869], [3.146, 1.818, -7.85], [0.003, 5.435, -7.326], [3.143, 5.436, -7.323], [1.572, 2.736, -7.291], [-1.573, 2.736, -7.289], [-0.002, -0.004, -5.445], [-1.573, 2.73, -5.424], [3.145, -0.006, -5.447], [1.57, 2.73, -5.426], [1.572, 4.544, -4.748], [3.144, 1.813, -4.755], [-1.573, 4.544, -4.748], [-0.001, 1.814, -4.752], [1.573, 4.54, -2.798], [3.145, 1.816, -2.798], [-1.573, 4.54, -2.798], [0.0, 1.816, -2.798], [0.0, 0.0, -2.226], [-1.573, 2.724, -2.226], [3.145, 0.0, -2.226], [1.573, 2.724, -2.226], [0.0, 0.0, -0.334], [-1.573, 2.724, -0.334], [3.145, 0.0, -0.334], [1.573, 2.724, -0.334], [1.573, 4.54, 0.334], [3.145, 1.816, 0.334], [-1.573, 4.54, 0.334], [0.0, 1.816, 0.334], [1.573, 4.54, 2.3], [3.145, 1.816, 2.3], [-1.573, 4.54, 2.3], [0.0, 1.816, 2.3], [0.0, 0.0, 2.872], [-1.573, 2.724, 2.872], [3.145, 0.0, 2.872], [1.573, 2.724, 2.872], [-0.002, 0.004, 4.786], [-1.573, 2.728, 4.79], [3.145, 0.003, 4.776], [1.569, 2.715, 4.796], [1.568, 4.54, 5.393], [3.152, 1.811, 5.408], [-1.57, 4.549, 5.403], [-0.009, 1.814, 5.414], [4.697, 2.778, 7.931], [1.57, 4.528, 7.369], [-1.565, 4.561, 7.397], [3.164, 1.811, 7.428], [-0.021, 1.814, 7.484], [1.59, 2.732, 7.885], [0.021, 5.429, 7.947], [3.13, 5.402, 7.926], [1.592, 2.696, 9.807], [0.064, 5.418, 9.874], [-0.031, 1.796, 10.061], [3.166, 1.802, 10.333], [3.099, 5.389, 9.846], [1.586, 4.446, 10.648], [-1.56, 4.732, 10.67], [-1.584, 2.848, 9.958], [1.58, 3.96, 12.515], [-1.585, 5.507, 12.47], [3.605, 3.886, 13.531], [0.602, 2.01, 13.362], [0.463, 5.608, 13.488], [4.733, 2.019, 13.883], [0.956, 2.011, 15.572], [5.023, 2.006, 16.18], [1.673, 3.778, 16.688], [1.672, 0.239, 16.678], [0.61, 1.997, 19.633], [3.802, 3.815, 19.496], [3.775, 0.236, 19.484], [1.74, 0.196, 22.518], [4.775, 1.991, 22.329], [1.656, 3.889, 22.329]]}, "structure_relaxed_in_r2scan": {"lattice_angstrom": [[6.291, 0.0, 0.0], [-3.145, 5.448, 0.0], [1.368, 1.792, 40.492]], "species": ["Y", "Y", "Y", "N", "N", "Y", "Y", "N", "N", "N", "N", "Ga", "Ga", "Ga", "Ga", "N", "N", "N", "N", "Al", "Al", "Al", "Al", "N", "N", "N", "N", "Ga", "Ga", "Ga", "Ga", "N", "N", "N", "N", "Al", "Al", "Al", "Al", "N", "N", "N", "N", "Ga", "Ga", "Ga", "Ga", "N", "N", "N", "N", "Al", "Al", "Al", "Al", "N", "N", "N", "N", "Ga", "Ga", "Ga", "Ga", "Al", "N", "N", "N", "N", "Al", "Al", "Al", "N", "N", "Ga", "Ga", "N", "Ga", "Ga", "N", "N", "N", "Y", "Y", "Y", "N", "N", "Y", "Y", "Y", "Y", "Y", "Y", "Y", "Y", "Y"], "cartesian_positions_angstrom": [[5.49, 0.288, -15.325], [2.357, 1.944, -15.317], [-0.46, 3.822, -14.616], [3.192, 0.494, -13.835], [0.028, 1.708, -13.777], [4.707, 1.079, -12.243], [1.56, 1.065, -12.242], [-0.001, 0.066, -10.648], [3.146, 0.058, -10.584], [1.579, 2.67, -10.509], [4.709, 2.68, -10.514], [1.572, 4.498, -9.951], [-1.574, 4.504, -9.942], [-0.002, 1.857, -9.767], [3.144, 1.849, -9.747], [1.577, 4.539, -7.941], [-1.576, 4.541, -7.937], [-0.001, 1.816, -7.841], [3.146, 1.818, -7.826], [0.001, 5.434, -7.336], [3.144, 5.436, -7.33], [1.573, 2.738, -7.303], [-1.573, 2.738, -7.3], [-0.0, -0.005, -5.431], [-1.572, 2.73, -5.413], [3.146, -0.007, -5.434], [1.572, 2.73, -5.414], [1.573, 4.543, -4.757], [3.145, 1.813, -4.766], [-1.572, 4.543, -4.756], [0.0, 1.814, -4.763], [1.573, 4.54, -2.798], [3.145, 1.816, -2.798], [-1.573, 4.54, -2.798], [0.0, 1.816, -2.798], [0.0, 0.0, -2.226], [-1.573, 2.724, -2.226], [3.145, 0.0, -2.226], [1.573, 2.724, -2.226], [0.0, 0.0, -0.334], [-1.573, 2.724, -0.334], [3.145, 0.0, -0.334], [1.573, 2.724, -0.334], [1.573, 4.54, 0.334], [3.145, 1.816, 0.334], [-1.573, 4.54, 0.334], [0.0, 1.816, 0.334], [1.573, 4.54, 2.3], [3.145, 1.816, 2.3], [-1.573, 4.54, 2.3], [0.0, 1.816, 2.3], [0.0, 0.0, 2.872], [-1.573, 2.724, 2.872], [3.145, 0.0, 2.872], [1.573, 2.724, 2.872], [-0.004, 0.002, 4.769], [-1.568, 2.728, 4.768], [3.146, -0.001, 4.756], [1.57, 2.715, 4.771], [1.564, 4.536, 5.42], [3.153, 1.81, 5.422], [-1.57, 4.549, 5.426], [-0.006, 1.815, 5.441], [4.685, 2.771, 7.972], [1.559, 4.523, 7.37], [-1.572, 4.565, 7.381], [3.167, 1.81, 7.371], [-0.016, 1.814, 7.435], [1.611, 2.714, 7.937], [0.011, 5.453, 8.014], [3.121, 5.406, 7.946], [1.634, 2.653, 9.812], [0.041, 5.45, 9.896], [-0.02, 1.818, 10.073], [3.207, 1.822, 10.771], [3.073, 5.402, 9.848], [1.533, 4.416, 10.615], [-1.574, 4.696, 10.635], [-1.578, 2.841, 9.885], [1.393, 3.907, 12.501], [-1.768, 5.3, 12.499], [3.483, 3.613, 13.372], [0.555, 1.883, 13.372], [0.349, 5.614, 13.31], [4.769, 1.876, 14.085], [1.146, 1.903, 15.543], [5.152, 1.877, 16.211], [1.846, 3.624, 16.712], [1.822, 0.138, 16.648], [0.782, 1.913, 19.656], [3.981, 3.766, 19.543], [3.945, 0.174, 19.428], [1.911, 0.14, 22.492], [4.897, 1.927, 22.334], [1.777, 3.838, 22.295]]}}], "notes_on_the_results": {"notes": ["in cell 1 one or more of the contact's atoms have at least four N neighbours, as in their nitride, which the mixed layer's thickness can miss; the barrier is that of this reacted interface", "in cell 1 the two interfaces together hold much more N than the semiconductor's formula gives, as the search could add and remove atoms; a real contact with less N to draw on could have another barrier", "in its cell the two crystals have mixed, so the interface isn't abrupt: the barrier there is that of the mixed layer found, and not of the contact's own crystal and face, and the interface energy includes the heat of that reaction, as far as this thin cell and short search let it go", "the search could add or remove atoms at the chemical potentials given, as if from a reservoir, and the interface energy includes what that gained; had the two crystals been their only source, with pure elements left over or the alloy's proportions shifted, the same cells would give −1.79 J/m², or less if those elements reacted in turn"]}, "run_times": ["structure search with the learned potential PET-MAD (95 atoms): 673 s on 16 vCPUs (AMD EPYC).", "r²SCAN relaxation in our DFT code (95 atoms): 440 s on 16 vCPUs (Intel Xeon).", "r²SCAN single point in our DFT code (95 atoms): 408 s on 16 vCPUs (AMD EPYC)."]}